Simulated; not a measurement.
{"formula": "Sm2Ta2O7Cl2", "space_group": "C2/m", "property": "surface energy and band edges", "of": {"face": "(1 0 0)", "termination": "Cl (out of OCl), with Sm at 1.79 Å, O (out of OCl) at 2.03 Å and O at 3.35 Å beneath it as cut"}, "method": {"name": "r²SCAN on a slab, with HSE06 for the band edges that are marked so", "program": "our DFT code", "known_error": "In our tests on ten faces, ionisation energies were on average 0.4 eV off in HSE06 and 0.8 in r²SCAN, and up to 1.1 and 1.7 too low (MgO), and seven faces' affinities 0.3 and 0.4 eV off on average, and up to 0.9 and 1.2; the surface energy is untested."}, "notes": ["The cut isn't flat, but goes round some atoms.", "The cut breaks 7.5 Sm–Cl (2.86 Å) and 7.5 Sm–O (2.35 Å) bonds per nm², for the two new faces together.", "The band edges leave out the 4f levels of Sm, which may really lie in the gap and set the ionisation energy or the affinity.", "The slab is bare and stoichiometric. A learned potential (PET-OMat) chose its cut and starting positions, from which r²SCAN relaxed it, with its middle held. A reconstruction may have been missed.", "The values leave out spin–orbit coupling.", "The remaining notes are on the crystal's structure and ground state.", "Sm is calculated as trivalent, with its 4f electrons held in the core, so their moment and levels are left out. Its PAW file is pslibrary's, regenerated with an added f projector that was set by agreement with VASP.", "Sm's empty 4f level may really lie below the conduction band, and narrow the gap.", "The gap in r²SCAN is usually too narrow, unless a real 4f level lies inside it.", "The ground state's values with spin–orbit coupling are our DFT code's without it, plus the changes that VASP finds in r²SCAN, since our DFT code can't add it with our PAW files that hold 4f electrons in the core."], "values": {"surface_energy_J_per_m2": 0.8, "ionisation_energy_eV": 8.11, "electron_affinity_eV": 4.39, "ionisation_energy_hse06_eV": 8.77, "electron_affinity_hse06_eV": 4.1, "gap_at_face_eV": 3.72, "tensile_surface_stress_averaged_over_directions_N_per_m": 1.0, "outer_atoms_move_out_from_slab_middle_A": {"Cl": -0.15}}, "structure": {"cell": {"a": 15.309, "b": 3.902, "c": 6.87, "beta": 113.84}, "sites": [["Sm", "4i", 0.3071, 0, 0.3369], ["Ta", "4i", 0.0348, 0, 0.2994], ["O", "2a", 0, 0, 0], ["O", "4i", 0.0819, 0, 0.6547], ["O", "4i", 0.1761, 0, 0.4333], ["O", "4i", 0.4532, 0, 0.6592], ["Cl", "4i", 0.3211, 0, 0.9342]], "relaxed_in": "r²SCAN", "starting_structure": "a calculated one from the Materials Project", "slab": {"atoms": 39, "thickness_A": 21.0, "surface_cell": {"a": 3.9, "b": 6.87, "gamma": 90.0}}}, "ground_state": {"method": "r²SCAN", "program": "our DFT code", "energy_above_hull_meV_per_atom": 0, "magnetic_order_without_4f_moments": "none"}, "run_times": {"this_property": ["The learned potential PET-OMat, first guess at the structure, which DFT may not use (13 atoms): 7 s on 4 vCPUs (Intel Xeon).", "The learned potential PET-OMat, screening and relaxations of candidate slabs, 3 runs (at most 128 atoms): from 54 s (1 face) to 6.7 min (13 faces) on 16 vCPUs, summing to 9.4 min.", "Our DFT code, r²SCAN relaxation in a fixed cell, 8 runs (cell with vacuum): from 21 s (26 atoms, 15 k-points, 7 steps) to 2.5 min (117 atoms, 6 k-points, 9 steps) on 16 vCPUs (Intel Xeon), summing to 7.7 min.", "Our DFT code, r²SCAN single point, 7 runs: from 14 s (13 atoms, 72 k-points) to 44 s (26 atoms, 18 k-points, cell with vacuum) on 4 vCPUs (Intel Xeon), summing to 3.1 min.", "Our DFT code, r²SCAN single point, 9 runs: from 8 s (26 atoms, 36 k-points) to 70 s (117 atoms, 6 k-points, cell with vacuum) on 16 vCPUs (Intel Xeon), summing to 4.9 min.", "Our DFT code, r²SCAN single point with band energies, 4 runs (cell with vacuum): from 55 s (39 atoms, 18 k-points, bands at 26 k-points) to 2.2 min (117 atoms, 6 k-points, bands at 17 k-points) on 16 vCPUs (Intel Xeon), summing to 5.7 min.", "Our DFT code, r²SCAN single point with band energies, 2 runs (13 atoms, bands at 1 k-point): 9 s (36 k-points) and 10 s (48 k-points) on 4 vCPUs (Intel Xeon).", "Our DFT code, HSE06 single point with band energies (13 atoms, 36 k-points, bands at 4 k-points): 1.7 min on 16 vCPUs (Intel Xeon).", "Our DFT code, HSE06 single point, 4 runs (cell with vacuum): from 5.1 min (26 atoms, 8 k-points) to 69 min (78 atoms, 2 k-points) on 16 vCPUs (Intel Xeon), summing to 1.8 h.", "Together these used 36 vCPU-hours.", "These runs were for 4 cuts of its faces together."]}}